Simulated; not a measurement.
{"formula": "Mg3Pd2Ga", "space_group": "P4/mmm", "property": "orbital make-up of the electronic states", "method": {"name": "r²SCAN, with Löwdin's projections of the states", "program": "our DFT code", "known_error": "In our tests on 61 crystals, our DFT code and VASP agreed within 0.05 eV on a centre and 1 point on a share nine times in ten, but another choice of orbitals often changes a share by 10 to 60% of itself, and typically moves a centre by 0.1 eV, or by 0.3 for an early metal's d and 0.7 for a metal's p."}, "notes": ["Our DFT code projects the states on free atoms' orbitals, made orthogonal by Löwdin's method, and our own script averages over energy, so counts and shares are approximate.", "A shell's centre is the mean energy of the middle 80% of its filled states, over all its element's atoms, and its marks are the means around their 10% and 90% points. Its count includes its share of the bonds, so a formally empty shell has one too.", "Energies are from the Fermi level, and states are counted down to −12 eV, or −17 for Ga 4s and Ga 4p. A shell may have gaps between its marks, so its centre is a mean and needn't be a level. Weight in a distant band can pull a mark far out, and the centre too.", "Densities of states are of both spins, and are converged to about 5%, except beside narrow peaks and in dips. Those at the Fermi level are averaged over about 0.1 eV, so beside a steep edge they take in its tail."], "caution": "Some of these results are doubtful; see the notes after them.", "values": {"filled_shells": {"Pd 4d": {"electrons_per_atom": 9.7, "centre_eV": -3.27, "lower_mark_eV": -4.4, "upper_mark_eV": -2.2}, "Ga 4s": {"electrons_per_atom": 1.6, "centre_eV": -6.03, "lower_mark_eV": -9.0, "upper_mark_eV": -1.6}, "Ga 4p": {"electrons_per_atom": 2.8, "centre_eV": -3.01, "lower_mark_eV": -6.9, "upper_mark_eV": -0.6}}, "states_at_the_fermi_level_per_eV_per_atom": 0.3, "mean_states_per_eV_per_atom_in_ranges_from_the_fermi_level": {"−1.5 to 0 eV": 0.3, "−0.3 to 0 eV": 0.32, "0 to 0.3 eV": 0.32, "0 to 1.5 eV": 0.28}, "shares_at_the_fermi_level_percent": {"Ga 4p": 24, "Pd 4d": 17, "Ga 4s": 6, "the rest": 53}, "states_at_the_fermi_level_per_eV_per_atom_of_its_element": {"Pd 4d": 0.16, "Ga 4s": 0.1, "Ga 4p": 0.43}}, "structure": {"cell": {"a": 3.185, "c": 9.782}, "sites": [["Mg", "1a", 0, 0, 0], ["Mg", "2g", 0, 0, 0.3172], ["Pd", "2h", 0.5, 0.5, 0.1626], ["Ga", "1d", 0.5, 0.5, 0.5]], "relaxed_in": "r²SCAN", "starting_structure": "a calculated one from the Alexandria database"}, "ground_state": {"method": "r²SCAN", "program": "our DFT code", "energy_above_hull_meV_per_atom": 59, "magnetic_order": "none"}, "notes_on_the_results": {"notes": ["Within 1.5 eV of the Fermi level the density of states, per eV and atom and averaged over about 0.1 eV, is highest (0.34) at the lower end of that range. Within 1.5 eV of the Fermi level it is lowest (0.25) at −0.55 eV.", "The rest of the states lies in shells that aren't named, such as most elements' outer s, or in no orbital, as between the atoms. At the Fermi level it is so large that the named shells are a poor description. Most metals' empty p shells aren't projected on, so their neighbours' counts and shares take in part of that weight.", "The remaining notes are on the crystal's structure and ground state.", "The crystal lies 59 meV per atom above another structure of this formula, one built by analogy with a form of Mg₃Ni₂Ga, in space group Fd-3m."]}, "run_times": {"this_property": ["Our DFT code, r²SCAN single point with density of states (6 atoms, 484 k-points, 3,087-point k-mesh for the density of states): 36 s on 4 vCPUs (Intel Xeon)."]}}